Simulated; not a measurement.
{"formula": "Nb2MoB6", "space_group": "P6/mmm", "property": "a calculation that gave no result", "of": {"calculation": "the spins' linear response", "settings": {"transition": "Néel", "functional": "r2SCAN"}}, "method": {"name": "the spins' linear response, for the crystal as relaxed in r²SCAN", "program": "dft"}, "caution": "The crystal's structure or ground state is in some doubt; see the notes after the results.", "structure": {"cell": {"a": 5.314, "c": 3.343}, "sites": [["Nb", "2c", "1/3", "2/3", 0], ["Mo", "1a", 0, 0, 0], ["B", "6k", 0.3316, 0, 0.5]], "relaxed_in": "r²SCAN", "starting_structure": "a calculated one from the Alexandria database"}, "ground_state": {"method": "r²SCAN", "program": "dft", "energy_above_hull_meV_per_atom": 70, "magnetic_order": "antiferromagnetic", "kind_of_order_is_decided_in_this_method": false}, "notes_on_the_results": {"notes": ["The calculation in r²SCAN gave no ordering temperature. In this calculation the moments die, so there is nothing to couple.", "The remaining notes are on the crystal's structure and ground state.", "The magnetic order is undecided, since the lowest states are too close to rank with confidence. DFT often gives a metal weak moments that the real one lacks, so this one's may not be real."]}, "run_times": {"this_calculation": ["r²SCAN single point (18 atoms, 120 k-points, spin-polarised, light settings): 19 s on 4 vCPUs (Intel Xeon)."]}}